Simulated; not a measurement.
{"material": "amorphous SiO₂/largely crystalline HfO₂ with an oxide layer of Tl, at 3.6×10¹⁴ cations/cm²", "family": "thinner and thicker dipole layers between amorphous silica and largely crystalline hafnia", "design": {"dopant": "Tl", "codopant": null, "share": 50, "cations": 4}, "added_cations_1e14_per_cm2": {"Tl": 3.63}, "method": "Learned potentials made this structure. NEP89 quenched the two films, and PET-MAD relaxed them, and then, with every mass set to 25 u, melted the middle of the stack at 5000 K, held it at 3200 K for 4.5 ps, cooled it to 1400 K in 9 ps and then to 100 K, and relaxed it. r²SCAN at 500 eV (PAW, Γ point, dipole correction) then relaxed it for up to 12 steps, towards 0.12 eV/Å. Atoms tagged 0 stayed where the potentials put them, and those tagged 2 moved as one body. The undoped stacks' and crystalline oxides' values were calculated beforehand in the DFT code, with the same PAW files. A threshold shift is the vacuum step of a blank, which is the same stack with a layer of HfO₂, less this stack's. The blank's layer has as many cations as this one. What HSE06 adds to the blank is taken from a blank with eight. No cell was tested for whether bonds still join the silica to the hafnia.", "check_against_measurements": "At this dose the method failed its check. With La, Al and Y, mean shifts from the blank were 0.165 V off, where predicting no shift gives 0.166, though the three came out in the measured order. From the stack with no layer, which wasn't the check's zero, they were 0.05 V off. The measured values were interpolated or scaled from other doses, and the other elements and quantities are unchecked at this one. No measured shift was compared for Tl.", "limits": "There is no silicon channel, gate metal or fixed charge, and the layer was put at the interface by hand. The potentials have no explicit long-range electrostatics. PET-MAD's energies favour large dipoles more than r²SCAN's do, so it probably exaggerates differences between layers. The slab's free faces can set its gap. The melt's height is fixed by an assumed volume for each oxide, which the added thickness mostly repeats.", "note": "This is one small glass. Its step scatters from glass to glass by 0.6 to 1.2 V, depending on the layer, so only the mean of many is a prediction. A state's shares are as the DFT code divides it among the atoms, and another division would give other shares.", "zero_of_the_shifts": "The blank only adds HfO₂ to HfO₂, which should shift nothing, yet its vacuum step lies 0.21 ± 0.05 V from that of the stack with no layer, for an unknown cause. So the zero of these shifts is unsure by about that much, and those from the blank were mostly more negative than the measured ones.", "threshold_shift_of_all_cells_V": {"mean": -0.675, "standard_error": 0.078, "cells": 127, "mean_from_the_stack_with_no_layer": -0.463}, "r2SCAN": {"vacuum_step_hafnia_less_silica_eV": -1.77, "slab_gap_eV": 3.891, "highest_filled_state_shares": {"O": 0.6, "Si": 0.0, "Hf": 0.04, "Tl": 0.36}, "lowest_empty_state_shares": {"O": 0.31, "Si": 0.01, "Hf": 0.08, "Tl": 0.6}, "threshold_shift_V": -0.124, "largest_force_left_eV_per_angstrom": 0.112, "dopants": {"Tl": {"effective_coordination_number": 3.18, "oxygen_bond_angstrom": 2.621, "share_of_its_oxygens_on_Si": 0.15, "share_of_its_oxygens_on_Hf": 0.92}}, "Si_O_Si_bridges": 48, "oxygens_on_one_Si": 1, "O_O_bonds": 0}, "structure_from_the_learned_potentials": {"cell_angstrom": [10.5, 10.5, 28.0], "elements": "O O O Si O Si O Si O O O Si Si O Si O Si O O Si O O O Si Si O O O Si Si O Si O Si O Si O Si O Si O O Si O Si O O O O Si O O O O O O O O O O Si O Si O Si O O O O O Si O O O O O Hf O Hf Hf Hf Hf O O O O Hf O O Hf O O Hf O O Hf O O Hf O O O Hf O O O O Hf O Hf Hf O O O Hf O Hf O Hf O Hf O O Hf O O O O O O O O O O Hf Hf O Hf O Hf O O Hf O Tl Tl Tl O O Tl", "tags": "000101100101110000010110110111000110101010011011010010101100001101010001111121112211212122222212221121112121221222111212111222212112112122122112111111", "positions_angstrom": [[5.747, 2.725, 7.692], [1.735, 3.892, 5.723], [0.318, 4.396, 7.87], [6.299, 3.03, 9.152], [6.294, 5.914, 7.552], [4.948, 3.772, 11.623], [1.464, 3.973, 10.466], [0.259, 4.372, 6.242], [9.318, 0.576, 5.461], [8.123, 5.54, 12.252], [5.131, 6.697, 5.456], [9.787, 8.707, 11.258], [0.684, 4.952, 9.386], [0.484, 2.092, 11.86], [8.843, 1.992, 6.122], [10.344, 5.91, 5.839], [7.461, 5.685, 8.654], [9.013, 8.357, 6.101], [1.593, 8.544, 7.825], [6.703, 9.018, 11.071], [6.5, 4.325, 5.501], [5.685, 8.95, 9.815], [10.105, 10.04, 12.158], [5.953, 2.95, 6.103], [1.628, 7.933, 9.308], [6.451, 7.741, 12.08], [3.918, 0.04, 8.688], [9.816, 5.401, 10.201], [9.677, 5.751, 11.789], [4.267, 8.959, 9.038], [9.634, 3.344, 5.632], [9.035, 6.769, 6.303], [1.346, 0.962, 8.494], [1.262, 3.52, 12.099], [6.026, 2.665, 12.186], [6.416, 5.857, 5.922], [0.388, 8.583, 10.098], [2.049, 9.017, 6.343], [6.85, 1.718, 9.932], [10.226, 0.905, 8.525], [7.023, 6.394, 10.024], [4.352, 7.884, 7.795], [3.193, 3.701, 6.451], [1.555, 6.32, 9.239], [6.769, 6.203, 11.612], [0.735, 9.336, 5.485], [3.045, 8.4, 9.975], [5.536, 5.256, 12.016], [9.304, 1.963, 7.691], [6.902, 1.47, 11.545], [8.743, 6.346, 7.876], [9.842, 10.011, 7.798], [3.704, 4.955, 15.008], [4.4, 3.028, 5.538], [8.28, 8.899, 10.664], [3.531, 5.275, 6.932], [5.054, 3.654, 10.003], [3.504, 3.57, 12.302], [7.236, 1.981, 5.786], [2.794, 10.474, 6.45], [9.833, 9.723, 6.198], [7.792, 6.409, 5.348], [9.824, 1.052, 11.58], [8.41, 1.613, 12.147], [3.943, 6.858, 6.558], [9.662, 0.903, 10.0], [7.516, 4.09, 8.971], [9.943, 7.332, 12.119], [2.828, 7.73, 5.745], [3.059, 2.506, 7.573], [2.815, 0.906, 7.803], [6.44, 10.432, 11.836], [9.99, 5.698, 18.349], [2.113, 2.994, 19.05], [5.087, 0.352, 18.068], [1.026, 7.326, 16.39], [0.441, 5.632, 22.222], [3.761, 2.328, 16.496], [2.383, 5.891, 16.208], [0.086, 0.788, 18.552], [2.192, 8.297, 21.117], [7.44, 5.633, 22.222], [0.37, 2.046, 17.136], [6.61, 9.68, 16.201], [7.442, 6.885, 20.638], [6.771, 1.972, 16.465], [9.19, 8.296, 21.12], [4.738, 1.629, 14.222], [7.439, 4.161, 20.834], [5.688, 3.045, 21.124], [0.44, 9.411, 20.834], [9.189, 4.485, 22.649], [7.442, 0.38, 22.228], [7.438, 1.634, 20.646], [7.858, 4.214, 17.546], [0.44, 0.38, 22.228], [5.695, 9.733, 22.649], [2.19, 4.483, 22.651], [0.573, 3.943, 18.085], [2.504, 5.35, 18.128], [7.443, 9.414, 20.831], [3.679, 9.859, 16.04], [7.469, 2.344, 18.282], [0.217, 4.774, 12.559], [5.685, 1.677, 22.6], [3.9, 7.276, 16.95], [2.189, 6.925, 22.589], [0.402, 7.621, 18.285], [5.69, 6.928, 22.592], [3.939, 5.633, 22.22], [4.193, 6.366, 18.694], [3.937, 4.16, 20.832], [9.188, 9.732, 22.652], [9.192, 1.675, 22.6], [3.417, 3.071, 14.526], [8.984, 8.113, 19.011], [5.26, 0.727, 15.9], [2.188, 1.673, 22.602], [7.855, 5.978, 18.514], [5.688, 4.487, 22.646], [3.784, 1.946, 18.477], [5.877, 5.525, 18.711], [0.248, 9.539, 17.663], [2.188, 3.042, 21.126], [0.44, 6.884, 20.636], [3.941, 6.885, 20.636], [2.193, 9.731, 22.647], [1.623, 3.088, 13.69], [9.193, 6.926, 22.594], [8.455, 0.412, 18.298], [2.313, 8.077, 18.998], [0.44, 1.633, 20.645], [1.021, 4.422, 16.204], [2.44, 0.362, 18.524], [9.188, 3.045, 21.125], [3.678, 9.354, 17.93], [3.937, 1.634, 20.644], [5.693, 8.297, 21.117], [5.626, 2.802, 19.026], [3.942, 0.38, 22.227], [3.945, 9.413, 20.833], [9.419, 2.839, 19.048], [7.268, 9.174, 17.985], [0.44, 4.16, 20.834], [1.142, 9.723, 15.269], [5.793, 7.547, 15.106], [9.916, 2.954, 14.904], [5.478, 8.358, 18.911], [7.48, 7.315, 17.153], [6.743, 4.171, 15.342]]}, "structure_after_r2SCAN": {"cell_angstrom": [10.5, 10.5, 28.0], "elements": "O O O Si O Si O Si O O O Si Si O Si O Si O O Si O O O Si Si O O O Si Si O Si O Si O Si O Si O Si O O Si O Si O O O O Si O O O O O O O O O O Si O Si O Si O O O O O Si O O O O O Hf O Hf Hf Hf Hf O O O O Hf O O Hf O O Hf O O Hf O O Hf O O O Hf O O O O Hf O Hf Hf O O O Hf O Hf O Hf O Hf O O Hf O O O O O O O O O O Hf Hf O Hf O Hf O O Hf O Tl Tl Tl O O Tl", "tags": "000101100101110000010110110111000110101010011011010010101100001101010001111121112211212122222212221121112121221222111212111222212112112122122112111111", "positions_angstrom": [[5.747, 2.725, 7.692], [1.735, 3.892, 5.723], [0.318, 4.396, 7.87], [6.275, 3.054, 9.154], [6.294, 5.914, 7.552], [4.796, 3.765, 11.599], [1.344, 3.944, 10.393], [0.259, 4.372, 6.242], [9.318, 0.576, 5.461], [8.119, 5.566, 12.236], [5.131, 6.697, 5.456], [9.769, 8.807, 11.25], [0.627, 4.982, 9.374], [0.5, 2.192, 12.03], [8.843, 1.992, 6.122], [10.344, 5.91, 5.839], [7.461, 5.685, 8.654], [9.013, 8.357, 6.101], [1.593, 8.544, 7.825], [6.693, 9.006, 11.07], [6.5, 4.325, 5.501], [5.675, 8.953, 9.818], [10.052, 10.145, 12.159], [5.953, 2.95, 6.103], [1.61, 7.963, 9.322], [6.428, 7.723, 12.076], [3.918, 0.04, 8.688], [9.749, 5.485, 10.15], [9.661, 5.844, 11.737], [4.26, 8.959, 9.037], [9.634, 3.344, 5.632], [9.035, 6.769, 6.303], [1.346, 0.962, 8.494], [1.374, 3.645, 12.092], [5.739, 2.511, 12.127], [6.416, 5.857, 5.922], [0.398, 8.675, 10.112], [2.049, 9.017, 6.343], [6.81, 1.728, 9.915], [10.226, 0.905, 8.525], [6.971, 6.371, 10.023], [4.352, 7.884, 7.795], [3.193, 3.701, 6.451], [1.507, 6.355, 9.262], [6.729, 6.175, 11.614], [0.735, 9.336, 5.485], [3.041, 8.403, 9.976], [5.516, 5.187, 12.046], [9.304, 1.963, 7.691], [6.828, 1.474, 11.523], [8.743, 6.346, 7.876], [9.842, 10.011, 7.798], [3.257, 6.068, 14.958], [4.4, 3.028, 5.538], [8.263, 8.941, 10.635], [3.531, 5.275, 6.932], [5.019, 3.691, 9.982], [3.237, 3.792, 12.105], [7.236, 1.981, 5.786], [2.794, 10.474, 6.45], [9.833, 9.723, 6.198], [7.792, 6.409, 5.348], [9.824, 1.191, 11.615], [8.344, 1.717, 12.103], [3.943, 6.858, 6.558], [9.732, 1.022, 10.025], [7.516, 4.09, 8.971], [9.893, 7.423, 12.099], [2.828, 7.73, 5.745], [3.059, 2.506, 7.573], [2.815, 0.906, 7.803], [6.438, 10.419, 11.849], [9.643, 6.858, 18.394], [1.764, 4.148, 19.13], [4.777, 1.496, 18.152], [0.685, 8.477, 16.445], [0.081, 6.816, 22.309], [3.424, 3.441, 16.625], [2.022, 7.032, 16.221], [-0.259, 1.939, 18.655], [1.832, 9.48, 21.204], [7.08, 6.816, 22.309], [0.033, 3.179, 17.228], [6.378, 10.839, 16.293], [7.081, 8.069, 20.725], [6.538, 3.106, 16.623], [8.83, 9.48, 21.207], [4.768, 3.038, 14.447], [7.078, 5.345, 20.921], [5.327, 4.229, 21.211], [0.079, 10.595, 20.921], [8.829, 5.668, 22.736], [7.082, 1.564, 22.315], [7.078, 2.818, 20.733], [7.463, 5.388, 17.685], [0.08, 1.563, 22.315], [5.335, 10.917, 22.736], [1.83, 5.666, 22.738], [0.236, 5.103, 18.108], [2.109, 6.491, 18.157], [7.083, 10.597, 20.918], [3.429, 11.041, 16.093], [7.14, 3.522, 18.432], [0.283, 4.941, 12.464], [5.325, 2.861, 22.687], [3.549, 8.399, 16.998], [1.828, 8.109, 22.676], [0.061, 8.774, 18.338], [5.33, 8.111, 22.679], [3.579, 6.816, 22.307], [3.784, 7.52, 18.776], [3.577, 5.343, 20.919], [8.828, 10.915, 22.739], [8.832, 2.859, 22.687], [3.168, 4.113, 14.738], [8.635, 9.276, 19.092], [5.055, 1.872, 16.042], [1.828, 2.856, 22.69], [7.479, 7.134, 18.627], [5.328, 5.67, 22.733], [3.436, 3.072, 18.602], [5.486, 6.729, 18.866], [-0.091, 10.695, 17.749], [1.828, 4.226, 21.214], [0.08, 8.068, 20.724], [3.58, 8.069, 20.724], [1.833, 10.914, 22.734], [1.577, 3.442, 13.813], [8.832, 8.109, 22.681], [8.13, 1.566, 18.45], [1.98, 9.214, 19.062], [0.08, 2.816, 20.732], [0.667, 5.549, 16.209], [2.127, 1.486, 18.61], [8.828, 4.228, 21.213], [3.355, 10.494, 17.973], [3.577, 2.817, 20.732], [5.333, 9.48, 21.205], [5.264, 3.963, 19.122], [3.582, 1.563, 22.314], [3.585, 10.596, 20.92], [9.088, 4.023, 19.135], [6.948, 10.324, 18.103], [0.08, 5.343, 20.922], [0.81, 10.909, 15.329], [5.528, 8.679, 15.156], [9.784, 3.796, 14.831], [5.112, 9.54, 18.993], [7.095, 8.458, 17.259], [6.663, 5.196, 15.329]]}, "run_times": ["melt and quench of 2 cells with the learned potential PET-MAD, 64 runs (150 atoms): 1,851 to 4,333 s each on 4 vCPUs (AMD EPYC, Intel Xeon).", "r²SCAN relaxation, 127 runs (150 atoms): 107 to 1,980 s each on 16 vCPUs (AMD EPYC, Intel Xeon).", "HSE06 single point, 4 runs (150 atoms): 478 to 861 s each on 16 vCPUs (AMD EPYC, Intel Xeon)."]}